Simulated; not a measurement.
{"formula": "Li2PaTe3", "space_group": "C2/m", "property": "orbital make-up of the electronic states", "method": {"name": "r²SCAN+rVV10, with Löwdin's projections of the states", "program": "our DFT code", "known_error": "In our tests on 61 crystals, our DFT code and VASP agreed within 0.05 eV on a centre and 1 point on a share nine times in ten, but another choice of orbitals often changes a share by 10 to 60% of itself, and typically moves a centre by 0.1 eV, or by 0.3 for an early metal's d and 0.7 for a metal's p."}, "notes": ["Our DFT code projects the states on free atoms' orbitals, made orthogonal by Löwdin's method, and our own script averages over energy, so counts and shares are approximate.", "A shell's centre is the mean energy of the middle 80% of its filled states, over all its element's atoms, and its marks are the means around their 10% and 90% points. Its count includes its share of the bonds, so a formally empty shell has one too.", "Energies are from the valence-band top, and states are counted down to −12 eV, or −17 for Pa 6d, Te 5s and Te 5p. A shell may have gaps between its marks, so its centre is a mean and needn't be a level. Weight in a distant band can pull a mark far out, and the centre too.", "In reality the 5f states of Pa are much changed by spin–orbit coupling and by correlation, which are left out, so their figures are only a rough guide.", "The shares of the highest filled and the lowest empty state are means over any states that are degenerate with them. Those within 0.3 eV can differ, since a flatter band nearby can outweigh that state.", "The rest of the states lies in shells that aren't named, such as most elements' outer s, or in no orbital, as between the atoms. Most metals' empty p shells aren't projected on, so their neighbours' counts and shares take in part of that weight.", "The d shell of Pa is wide enough to take in part of the neighbours' states, so its weight in the filled states can be too high.", "These states are calculated without spin–orbit coupling, which would split Te 5p.", "The remaining notes are on the crystal's structure and ground state.", "Few compounds of Pa have been made, so a missing competing phase is likelier than usual.", "A partly filled 5f shell has several states in r²SCAN, and a calculation can end in one that is up to 0.1 eV per atom above the lowest, with another gap and another ranking of the magnetic orders.", "With moments on an open 5f shell, the gap in r²SCAN+rVV10 was typically one to two thirds of HSE06's in our tests, both without spin–orbit coupling, which may narrow them.", "With spin–orbit coupling a gap in r²SCAN+rVV10 is usually too narrow, so it needn't be nearer the real one than the gap without.", "r²SCAN+rVV10 can choose the wrong magnetic order, or give one to a crystal that really has none."], "caution": "The crystal's structure or ground state is in some doubt; see the notes after the results.", "values": {"filled_shells": {"Pa 6d": {"electrons_per_atom": 2.5, "centre_eV": null, "lower_mark_eV": null, "upper_mark_eV": -1.8}, "Pa 5f": {"electrons_per_atom": 1.8, "centre_eV": -0.72, "lower_mark_eV": -2.5, "upper_mark_eV": 0.0}, "Te 5s": {"electrons_per_atom": 1.7, "centre_eV": -10.87, "lower_mark_eV": -11.3, "upper_mark_eV": -9.7}, "Te 5p": {"electrons_per_atom": 4.6, "centre_eV": -2.48, "lower_mark_eV": -3.8, "upper_mark_eV": -1.3}}, "shares_within_0.3_eV_of_the_valence_band_top_percent": {"Pa 5f": 99, "Te 5p": 1}, "shares_within_0.3_eV_of_the_conduction_band_bottom_percent": {"Pa 5f": 76, "Pa 6d": 15, "Te 5p": 5, "Te 5s": 1, "the rest": 3}, "shares_of_the_highest_filled_state_percent": {"Pa 5f": 98, "Te 5p": 1}, "shares_of_the_lowest_empty_state_percent": {"Pa 6d": 59, "Pa 5f": 28, "Te 5p": 7, "the rest": 7}}, "structure": {"cell": {"a": 7.544, "b": 13.073, "c": 7.406, "beta": 109.89}, "sites": [["Li", "2a", 0, 0, 0], ["Li", "2d", 0, 0.5, 0.5], ["Li", "4g", 0, 0.3274, 0], ["Pa", "4h", 0, 0.1661, 0.5], ["Te", "4i", 0.251, 0, 0.7583], ["Te", "8j", 0.2492, 0.1668, 0.2464]], "relaxed_in": "r²SCAN+rVV10", "starting_structure": "a calculated one from the Alexandria database"}, "ground_state": {"method": "r²SCAN+rVV10", "program": "our DFT code", "energy_above_hull_meV_per_atom": 6, "magnetic_order": "antiferromagnetic"}, "notes_on_the_results": {"notes": ["Part of Pa 6d lies far down, among the s bands, which pull its lower mark down to −10.9 eV, and can pull its centre too, which comes out at −3.79 eV, so neither is given as a value.", "The remaining notes are on the crystal's structure and ground state.", "The ground state's moments on protactinium are the spins alone, without the orbital moments that spin–orbit coupling brings. The real moments on protactinium, and their order, may be quite different, or they may vanish.", "The ground state's band edges weren't searched for again with spin–orbit coupling, so its gap with that may be too wide."]}, "run_times": {"this_property": ["Our DFT code, r²SCAN+rVV10 single point with density of states (24 atoms, 75 k-points, 324-point k-mesh for the density of states, spin-polarised): 2.3 min on 16 vCPUs (AMD EPYC)."]}}